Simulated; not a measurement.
{"formula": "C4H4O2", "space_group": "P-1", "property": "electric field gradients and quadrupole couplings", "method": {"name": "r²SCAN+rVV10", "program": "dft", "known_error": "In our tests on 74 crystals, 83 quadrupole couplings of various elements lay typically 10% from the measured ones, and within 25% four times in five, though small ones can be far off."}, "notes": ["The gradients are for atoms at rest. Vzz is the tensor's principal value of largest size. A coupling is the size of eQVzz/h, for the isotope's tabulated quadrupole moment Q (Stone, IAEA, INDC(NDS)-0833, 2021). A site's number counts its element's sites in the structure's order.", "Our tests had no ²H. Where water or a CH₃, NH₃ or NH₄ group turns, a measured coupling is an average, and can be far smaller.", "The remaining notes are on the crystal's structure and ground state.", "In a crystal of molecules, the gap in r²SCAN+rVV10 was typically 35 to 45% narrower than by G₀W₀ in our tests."], "caution": "The crystal's structure or ground state is in some doubt; see the notes after the results.", "values": {"sites": {"C1": {"Vzz_1e21_V_per_m2": -3.32, "asymmetry": 0.67}, "C2": {"Vzz_1e21_V_per_m2": 1.62, "asymmetry": 0.17}, "C3": {"Vzz_1e21_V_per_m2": -1.15, "asymmetry": 0.26}, "C4": {"Vzz_1e21_V_per_m2": 3.08, "asymmetry": 0.67}, "H1": {"Vzz_1e21_V_per_m2": 2.21, "asymmetry": 0.18, "isotope": "2H", "quadrupole_coupling_size_MHz": 0.153, "highest_NQR_line_MHz": 0.121}, "H2": {"Vzz_1e21_V_per_m2": 2.76, "asymmetry": 0.04, "isotope": "2H", "quadrupole_coupling_size_MHz": 0.191, "highest_NQR_line_MHz": 0.145}, "H3": {"Vzz_1e21_V_per_m2": 2.74, "asymmetry": 0.03, "isotope": "2H", "quadrupole_coupling_size_MHz": 0.19, "highest_NQR_line_MHz": 0.144}, "H4": {"Vzz_1e21_V_per_m2": 2.69, "asymmetry": 0.03, "isotope": "2H", "quadrupole_coupling_size_MHz": 0.186, "highest_NQR_line_MHz": 0.141}, "O1": {"Vzz_1e21_V_per_m2": 12.6, "asymmetry": 0.17, "Vzz_axis": "at 46° to the line to its nearest atom, an H", "isotope": "17O", "quadrupole_coupling_size_MHz": 7.81, "highest_NQR_line_MHz": 2.33}, "O2": {"Vzz_1e21_V_per_m2": -12.7, "asymmetry": 0.49, "Vzz_axis": "at 86° to its shortest bond (to C)", "isotope": "17O", "quadrupole_coupling_size_MHz": 7.86, "highest_NQR_line_MHz": 2.26}}}, "structure": {"cell": {"a": 4.863, "b": 6.68, "c": 6.885, "alpha": 112.47, "beta": 97.81, "gamma": 105.69}, "sites": [["C", "2i", 0.0938, 0.4402, 0.2383], ["C", "2i", 0.1912, 0.7428, 0.8568], ["C", "2i", 0.3324, 0.5948, 0.3151], ["C", "2i", 0.3831, 0.2277, 0.6017], ["H", "2i", 0.0427, 0.0943, 0.6833], ["H", "2i", 0.1796, 0.8966, 0.9857], ["H", "2i", 0.2756, 0.7885, 0.7346], ["H", "2i", 0.3508, 0.6871, 0.9312], ["O", "2i", 0.2478, 0.2186, 0.7525], ["O", "2i", 0.2754, 0.0955, 0.405]], "relaxed_in": "r²SCAN+rVV10", "starting_structure": "a measured one from the Crystallography Open Database"}, "ground_state": {"method": "r²SCAN+rVV10", "program": "dft", "energy_above_hull_meV_per_atom": 358, "magnetic_order": "none"}, "notes_on_the_results": {"notes": ["By Löwdin's projections, O1's p orbital along the axis of Vzz holds 1.36 electrons, and the two across it 1.72 each on average; O2's p orbital along the axis of Vzz holds 1.79 electrons, and the two across it 1.49 each on average. These counts move charge from anions to cations, so they compare only between sites with like neighbours, and to about 0.03 electron. In our tests such counts followed large changes of a gradient, but not always those of about 10%.", "The remaining notes are on the crystal's structure and ground state.", "Its volume ends 9% smaller than in the measured structure from which it began. The calculation leaves out thermal and zero-point expansion.", "Another structure of this formula, in space group P2_12_12_1, made of separate C₆H₆O₃ molecules, lies 154 meV per atom below the crystal."]}, "run_times": {"this_property": ["r²SCAN+rVV10 single point with electric field gradients (20 atoms, 210 k-points): 9 s on 16 vCPUs (AMD EPYC).", "r²SCAN+rVV10 single point (20 atoms, 210 k-points): 12 s on 16 vCPUs (AMD EPYC).", "Together these used 5.6 vCPU-minutes."]}}